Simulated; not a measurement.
{"material": "amorphous Hf₅₄Al₂₃Si₂₃ oxynitride with 50% N", "nominal_atomic_percent": {"Al": 9.17, "Hf": 21.53, "N": 30.06, "O": 30.06, "Si": 9.17}, "how_its_cells_were_made": "The learned potential PET-MAD-S 1.6 cooled 6 melts of about 98 atoms (starting temperature 4200 to 4500 K) at 92 to 98 K/ps, with its pressure corrected to DFT's, to 45% of their starting temperature, and then to 300 K in a few ps. VASP, in r²SCAN+rVV10 without spin, then relaxed each glass's atoms and volume at 0 K. Springs kept the hot anions from pairing. So fast a quench leaves more disorder than a real glass has, and the composition may really crystallise or unmix.", "cell": "Number 3 of 6. One cell's values scatter about the glass's.", "atoms_in_the_cell": {"Al": 9, "Hf": 21, "N": 29, "O": 30, "Si": 9}, "structure": {"method": "A learned potential's quench, last relaxed in r²SCAN+rVV10 by our DFT code.", "cubic_cell_side_angstrom": 10.589, "positions_angstrom": {"Al": [[3.97, 6.03, 9.87], [5.07, 10.48, 2.61], [8.7, 4.96, 8.22], [4.68, 4.46, 2.53], [8.96, 9.95, 8.47], [5.94, 10.05, 5.49], [1.89, 3.94, 0.53], [0.34, 9.36, 2.9], [0.21, 5.48, 5.8]], "Hf": [[5.85, 5.25, 7.86], [1.01, 8.76, 7.57], [0.72, 5.57, 8.88], [5.28, 7.42, 4.54], [7.93, 7.4, 6.12], [4.24, 8.55, 7.49], [0.76, 1.52, 9.71], [3.42, 2.58, 6.84], [2.52, 1.41, 1.82], [6.33, 1.84, 7.67], [9.53, 7.88, 0.15], [7.8, 9.14, 2.91], [4.81, 2.29, 10.43], [2.78, 10.47, 4.64], [1.21, 4.26, 3.23], [8.37, 2.44, 9.95], [6.33, 9.9, 10.4], [2.08, 8.65, 0.12], [9.82, 1.54, 2.56], [9.83, 6.69, 3.18], [0.16, 2.48, 6.68]], "N": [[9.32, 10.27, 2.36], [5.88, 8.89, 1.74], [1.25, 6.66, 7.06], [5.36, 4.7, 9.84], [9.51, 5.95, 9.81], [9.08, 5.67, 4.85], [3.44, 7.11, 5.57], [0.25, 3.73, 10.16], [6.64, 1.35, 9.77], [1.21, 6.11, 4.19], [9.33, 8.92, 6.86], [4.07, 6.45, 8.02], [7.58, 6.25, 7.71], [8.21, 9.25, 9.95], [5.37, 3.52, 6.76], [3.88, 6.95, 3.04], [5.86, 3.2, 1.42], [5.58, 3.5, 3.88], [6.03, 8.41, 6.38], [4.73, 9.53, 4.23], [0.57, 8.17, 1.48], [8.31, 2.92, 3.17], [3.82, 7.53, 0.32], [5.76, 5.85, 1.7], [10.48, 5.11, 1.92], [10.27, 4.49, 7.33], [10.54, 3.45, 4.75], [2.96, 3.92, 2.13], [8.08, 4.17, 0.45]], "O": [[2.27, 1.7, 5.51], [4.5, 0.6, 0.9], [5.32, 9.39, 8.9], [1.76, 0.08, 0.43], [9.79, 8.48, 4.05], [9.96, 0.84, 5.69], [1.7, 2.21, 7.99], [7.57, 3.55, 8.34], [4.42, 1.91, 8.49], [7.26, 7.6, 4.14], [6.02, 5.67, 5.54], [7.66, 10.19, 4.88], [9.71, 1.93, 8.43], [2.54, 9.58, 6.46], [0.14, 10.26, 8.77], [0.88, 2.58, 1.94], [7.71, 3.51, 5.62], [8.49, 7.44, 1.8], [1.9, 8.74, 3.89], [0.69, 7.71, 9.43], [5.22, 0.84, 6.29], [7.89, 0.39, 7.32], [6.54, 0.9, 2.77], [2.41, 5.22, 9.98], [2.64, 8.98, 8.77], [3.78, 1.04, 3.26], [9.69, 1.45, 0.48], [1.21, 0.39, 3.19], [2.69, 4.46, 6.56], [2.66, 2.42, 10.51]], "Si": [[8.81, 10.36, 6.03], [6.15, 4.04, 5.34], [6.64, 2.56, 2.86], [8.88, 3.93, 4.5], [4.87, 7.35, 1.64], [2.87, 6.09, 6.78], [6.44, 4.67, 0.65], [2.53, 7.21, 4.09], [9.7, 4.72, 0.45]]}}, "density": {"method": "The volume that VASP's r²SCAN+rVV10 gave after the learned potential's quench.", "known_error": "It was 4% from the measured density (root mean square) in 45 oxide glasses and dense films.", "g_per_cm3": 7.17}, "thermal_conductivity": {"method": "Calculated by the harmonic theory of Allen and Feldman, in r²SCAN+rVV10 without spin, by our plane-wave PAW DFT code. That relaxed the cell's atoms again at its volume, to 0.003 eV/Å, and found its force constants by perturbation theory, at 500 eV and Γ. They were interpolated to 4×4×4 wavevectors, with the long-ranged forces of the Born charges. A mode's diffusivity sums its couplings to the others by the heat flux, and we gave that sum's delta function a Gaussian's standard deviation of 1.4 meV, which is four spacings of the lower half of the modes. The modes have Bose–Einstein statistics, and the structure is frozen at every temperature. Anharmonicity, the long free paths of sound waves, any electrons' heat and a film's interfaces are left out.", "known_error": "It usually reads low, and it failed its check on films. For about 55 bulk oxide glasses at room temperature, it gave a median 0.8 of the measured value, and 0.65 to 1.1 for eight in ten. About a quarter of those were measured as diffusivities, which we multiplied by our own heat capacities. For 19 oxide and nitride films the median was 0.8 too, but that range was 0.5 to 1.6, and it predicted the changes between one laboratory's films no better than assuming none. In–Zn and In–Ga–Zn oxides read 0.45 to 0.75, and no oxide of Hf or Zr could be checked. Other temperatures are nearly unchecked, and the cold values can be much lower still, as Si₃N₄'s was at 100 K.", "at_300_k_w_per_m_k": 0.776, "along_x_y_and_z_at_300_k_w_per_m_k": [0.848, 0.729, 0.751], "by_temperature_w_per_m_k": {"100 K": 0.341, "150 K": 0.487, "200 K": 0.609, "250 K": 0.704, "300 K": 0.776, "400 K": 0.871, "500 K": 0.927, "600 K": 0.962}}, "dielectric_response": {"method": "Perturbation theory in r²SCAN+rVV10 by our DFT code, on a shifted 2×2×2 mesh, with the ions' part from the harmonic modes at Γ. One soft mode can dominate that part in a cell.", "known_error": "These weren't themselves checked against measurements. In 356 oxide cells both constants were a median 2% above those of a method in VASP, whose static constant erred by about 25% against measured oxides. That one was 1.6 to 1.8 times too high for five of nine films with much La or Zr, and only 0.4 to 0.6 of the four highest measured constants, those of Nb₂O₅, SrTa₂O₆, LaLuO₃ and a bismuth borate.", "electronic_dielectric_constant": 4.78, "static_dielectric_constant": 16.6, "mean_born_charges_e": {"Al": 2.79, "Hf": 4.76, "N": -2.8, "O": -2.46, "Si": 3.32}}, "run_times": ["r²SCAN+rVV10 relaxation, perturbation theory with a field and Allen–Feldman sums in our DFT code (98 atoms): 644 s on 16 vCPUs (AMD EPYC)."]}